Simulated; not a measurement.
{"formula": "Ba2HfVO6", "space_group": "I4/mmm", "property": "lattice thermal conductivity", "of": {"temperature_K": 300}, "method": {"name": "the phonons' Boltzmann equation with three-phonon, four-phonon and isotope scattering but none by spins, and wave-like tunnelling between branches, on forces from r²SCAN+U", "program": "The DFT code, phono3py 4.13 and FourPhonon 1.3, with our own scripts for the force constants", "known_error": "Our test against measurement left out runs that failed such a check."}, "notes": ["The crystal is taken as perfectly ordered, and any mixing of its elements on one kind of site, as in a solid solution, would usually lower the conductivity, and greatly if their masses differ widely.", "Wavevectors q are in the reciprocal axes of the conventional cell.", "The values leave out spin–orbit coupling.", "The remaining notes are on the crystal's structure and ground state.", "r²SCAN+U can choose the wrong magnetic order, or give one to a crystal that really has none.", "A U can give moments to a compound with one d electron that really has none, as it does the metal SrVO₃, and VO₂, whose ions really pair."], "caution": "Some of these results are doubtful; see the notes after them.", "values": {"conductivity_W_per_m_K": null}, "structure": {"cell": {"a": 5.791, "c": 7.991}, "sites": [["Ba", "4d", 0, 0.5, 0.25], ["Hf", "2a", 0, 0, 0], ["V", "2b", 0, 0, 0.5], ["O", "4e", 0, 0, 0.2649], ["O", "8h", 0.2538, 0.2538, 0]], "relaxed_in": "r²SCAN+U (U = 1 eV on V)", "starting_structure": "a calculated one from the Alexandria database"}, "ground_state": {"method": "r²SCAN+U", "program": "dft", "energy_above_hull_meV_per_atom": 45, "magnetic_order": "antiferromagnetic"}, "notes_on_the_results": {"notes": ["The conductivity isn't settled, since the fitted force constants miss the cubic forces by 26.0%, where the limit is 25%. That is a failure of the fit, which in a magnet or a metal can come of the electrons changing their state as the atoms move.", "The solution itself came to 6.62 W/(m K), as a mean over directions. That and the figures below may be far off, and count as no values. The force constants were fitted to the forces in 44 randomly displaced supercells, with Born charges found by perturbation theory with PBEsol+U, on the crystal as relaxed in that, with a U of 2.4 eV on V.", "By direction, the solution came to 6.30 W/(m K) in the plane of a and b, and 7.26 along c.", "The forces are those of the antiferromagnetic state that was calculated, at 0 K. Its spins or orbitals then have less symmetry than the crystal, so the fit averages the force constants over their domains, and misses the harmonic forces by 5.7%. Heat that the spins carry is left out, and so is their scattering of phonons. That scattering would lower the lattice's part, above all where the spins are disordered. In our test at 300 K, MnF₂, MnO and MnTe, and NiO and Fe₂O₃ with a U, came out at 0.7 to 1.4 times their measured conductivities, but Cr₂O₃ at 3.4 times.", "The heat capacity is 2.55 MJ/(m³ K). In displacements as large as classical thermal motion's, the cubic forces are 15% of the harmonic ones. The strongest bonds set that figure, which says little of a loosely held atom. Over all the modes, most of which carry little heat, the phonons' widths are on average 2.3% of their frequencies. Four-phonon collisions make 5% of the scattering of those that carry the heat.", "Half of the heat is carried by phonons below 77 cm⁻¹, and nine tenths below 249, in a spectrum that reaches 782. Half is carried by free paths of over 19 nm, in modes that hold 1.4% of the heat capacity. Half is carried by phonons that are faster than 2.9 km/s, and half by those that live longer than 7.4 ps. These medians follow whichever modes still carry the heat, so more scattering can raise them.", "By frequency, in steps of 50 cm⁻¹ from zero, the shares of the heat are 27, 33, 12, 11, 7, 4 and 2%, with 4% above 350. By branch, counted from the lowest at each wavevector, the first 6 carry 16, 25, 21, 1, 1 and 1%, and the other 24 together 35%.", "These are the 8 modes with the largest shares of the heat on this mesh of 810 wavevectors, each with its number of equivalent wavevectors, its frequency, speed and lifetime, and their joint share: branch 3 at q = (1/9, 0, 0), ×4, 39 cm⁻¹, 6.0 km/s, 34 ps, 4.8%; branch 3 at q = (1/9, 0, 1/5), ×8, 67 cm⁻¹, 5.8 km/s, 15 ps, 4.3%; branch 2 at q = (1/9, 0, 0), ×4, 23 cm⁻¹, 3.5 km/s, 76 ps, 3.7%; branch 2 at q = (1/9, 1/9, 0), ×4, 34 cm⁻¹, 3.5 km/s, 65 ps, 2.9%; branch 3 at q = (1/9, 1/9, 1/5), ×8, 76 cm⁻¹, 5.4 km/s, 13 ps, 2.7%; branch 2 at q = (1/9, 1/9, 1/5), ×8, 44 cm⁻¹, 3.2 km/s, 32 ps, 2.4%; branch 2 at q = (1/9, 0, 1/5), ×8, 37 cm⁻¹, 3.2 km/s, 26 ps, 2.3%; branch 1 at q = (1/9, 0, 0), ×4, 23 cm⁻¹, 3.5 km/s, 38 ps, 1.8%. The modes nearest Γ also stand for the longer waves that the mesh misses, so their shares, and those of the lowest frequencies, depend on the mesh.", "It would be 5% higher without four-phonon scattering, the same with one isotope of each element, and the same by relaxation times. Tunnelling between modes gives 7% of it, or 0.44 W/(m K), which is left out of the shares of the heat above. Our own correction for the longest sound waves, which phono3py's mesh samples poorly, gives 12% of the conductivity. In grains of 100 nm, whose walls scatter every phonon, it is 4.84 W/(m K), or 73% as much. That includes 0.45 W/(m K) of tunnelling, which was calculated again with the walls' scattering added to the modes' widths. Of the heat in those grains, tunnelling aside, half is carried below 111 cm⁻¹ and nine tenths below 276, and the lowest three branches carry 48%. With tunnelling, the conductivity within such a grain is 4.52 W/(m K) along a, 4.52 along b and 5.48 along c. Tunnelling isn't calculated again for the mean values without four-phonon scattering and with one isotope of each element, but is held at 0.44 W/(m K).", "By the fitted force constants, the lowest optical mode at Γ is 127 cm⁻¹, moving the atoms mostly perpendicular to c, with 100% of its kinetic energy on Ba; and the lowest mode of the waves that double the cell, at q = (1/2, 0, 1/2), is 89 cm⁻¹, moving the atoms mostly perpendicular to c, with 69% of its kinetic energy on Ba and 27% on Hf. A mode can be low because its atoms are heavy, so these shares needn't show which atom is held most loosely.", "A separate calculation of its harmonic spectrum, by frozen waves, found no imaginary mode at its own wavevectors.", "The remaining notes are on the crystal's structure and ground state.", "The lowest calculated mixture of competing phases rests on the fitted energy of V, with which that metal's compounds are usually off by 0.1 eV for each of its atoms, and seldom by over 0.3. Alloys and other metal-rich compounds of V are left out in r²SCAN+U, and one of them might lower the mixture."]}, "run_times": {"this_property": ["Drawing of randomly displaced supercells: 1 s on 4 vCPUs (Intel Xeon).", "r²SCAN+U single point, 48 runs (spin-polarised): from 34 s (60 atoms, 2×2×2 k-mesh) to 7.7 min (100 atoms, 2×2×2 k-mesh) on 16 vCPUs, summing to 2.1 h.", "PBEsol+U single point, 4 runs (20 atoms, 32 k-points, spin-polarised): from 6 s (light settings) to 17 s on 4 vCPUs, summing to 43 s.", "PBEsol+U single point (20 atoms, 256 k-points, spin-polarised): 10 s on 16 vCPUs (AMD EPYC).", "PBEsol+U search for the lowest filling of the orbitals, 2 runs (20 atoms, spin-polarised, light settings): 4 s (16 k-points) and 37 s (8 k-points) on 4 vCPUs.", "PBEsol+U relaxation, 2 runs (20 atoms, spin-polarised): 23 s (150 k-points, 2 steps) and 38 s (72 k-points, 8 steps) on 16 vCPUs (Intel Xeon).", "PBEsol+U single point with band energies, 3 runs (20 atoms, 150 k-points, spin-polarised): from 14 s (bands at 7 k-points) to 42 s (bands at 110 k-points) on 16 vCPUs (Intel Xeon), summing to 84 s.", "PBEsol+U DFPT permittivity and Born charges with their ground state (20 atoms, 150 k-points, further k-points of its own for the field's response, spin-polarised): 3.5 min on 16 vCPUs (Intel Xeon).", "phono3py and FourPhonon, phonon Boltzmann transport with three-phonon scattering and randomly sampled four-phonon processes, after a fit of force constants to given forces (10 atoms, 810 three-phonon q-points): 2.3 min on 16 vCPUs (Intel Xeon).", "Together these used 36 vCPU-hours."]}}